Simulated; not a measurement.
{"formula": "Rb3NpBr6", "space_group": "P2_1/c", "property": "magnetic ordering temperature, exchange couplings and magnons", "method": {"name": "r²SCAN+U (U = 1 eV on Np) fit to collinear orders' energies, with a classical Monte Carlo", "program": "The DFT code and UppASD 6.0.2", "known_error": "Our tests had too few crystals with such spins to give its error."}, "notes": ["These values belong to the calculated collinear order, which may well not be the real one, and another order would have others.", "The couplings are from the energies of collinear orders, with the relaxed crystal held. 13 runs were made, in cells of up to 40 atoms. The k-meshes have 8 to 12 points.", "The remaining notes are on the crystal's structure and ground state.", "The ground state's moments on neptunium are the spins alone, without the orbital moments that spin–orbit coupling brings. The real moments on neptunium, and their order, may be quite different, or they may vanish.", "With spin–orbit coupling a gap in r²SCAN+U is usually too narrow, so it needn't be nearer the real one than the gap without.", "r²SCAN+U can choose the wrong magnetic order, or give one to a crystal that really has none."], "caution": "Some of these results are doubtful; see the notes after them.", "structure": {"cell": {"a": 8.042, "b": 8.775, "c": 14.308, "beta": 125.76}, "sites": [["Rb", "2a", 0, 0, 0], ["Rb", "4e", 0.2794, 0.0821, 0.7462], ["Np", "2d", 0.5, 0, 0.5], ["Br", "4e", 0.1354, 0.0588, 0.2692], ["Br", "4e", 0.2673, 0.6761, 0.0589], ["Br", "4e", 0.4113, 0.2197, 0.0736]], "relaxed_in": "r²SCAN+U (U = 1 eV on Np)", "starting_structure": "a calculated one from the Alexandria database"}, "values": {"curie_temperature_K": null}, "ground_state": {"method": "r²SCAN+U", "program": "dft", "energy_above_hull_meV_per_atom": 19, "magnetic_order": "ferromagnetic", "kind_of_order_is_decided_in_this_method": false}, "notes_on_the_results": {"notes": ["The fit is too poor for any of the figures below to be given as a value. Such a misfit comes from couplings of more than two spins, from orbitals that are filled differently in different orders, or from longer couplings than could be fitted.", "They are fitted to E = −Σ J e·e over pairs of unit vectors, so a positive J favours parallel spins. There are 4 couplings, out to 8.8 Å, which take in those of longer bonds. Of the couplings, 1 is too small to tell from none, and taken as none. The fit misses the energies by 0.00 meV per spin, where those energies span 0.02 meV per spin. The spins are Np 4.0 μB, by the orders' net moments. Spin–orbit coupling is left out, and the functional describes the f moments of Np badly, so what follows may be far from the truth.", "No coupling reaches 0.01 meV, so its spins are as good as free, and there are no values.", "The remaining notes are on the crystal's structure and ground state.", "The magnetic order is undecided, since the lowest states are too close to rank with confidence. The spins lie 8.0 Å or more apart and hardly couple, so they would be paramagnetic at all but the lowest temperatures."]}, "run_times": {"this_property": ["r²SCAN+U single point, 12 runs (spin-polarised): from 37 s (20 atoms, 12 k-points) to 1.8 min (40 atoms, 8 k-points) on 16 vCPUs, summing to 14 min.", "r²SCAN+U single point (20 atoms, 12 k-points, spin-polarised): 1.8 min on 4 vCPUs (Intel Xeon).", "Together these used 3.9 vCPU-hours."]}}